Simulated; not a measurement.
{"formula": "RbDyS2", "space_group": "R-3m", "property": "Bader charges", "method": {"name": "r²SCAN+rVV10, with Bader's analysis of the density", "program": "our DFT code", "known_error": "In our tests on ten compounds of lanthanides with 4f in the core, our DFT code's charge on the lanthanide was 0.03 to 0.08 e higher than VASP's, and no other element's differed by more."}, "notes": ["A Bader charge is not an oxidation state: in a salt it's usually smaller, and in an alloy it also counts how the atoms share the space.", "Our own script averages the atoms' charges, and gives any maximum of the density on a bond between two like atoms of a non-metal or metalloid to those atoms.", "The remaining notes are on the crystal's structure and ground state.", "Dy is calculated as trivalent, with its 4f electrons held in the core, so their moment and levels are left out. Its PAW file is pslibrary's, regenerated with an added f projector that was set by agreement with VASP.", "The gap in r²SCAN+rVV10 is usually too narrow, but the 4f levels that are left out, above all Pr's and Tb's, can really lie inside a wide gap, and make the real one narrower still."], "values": {"mean_charges_e": {"Rb": 0.8, "Dy": 1.97, "S": -1.38}, "mean_basin_volumes_Å3": {"Rb": 27.0, "Dy": 15.8, "S": 32.3}}, "structure": {"cell": {"a": 4.036, "c": 22.828}, "sites": [["Rb", "3a", 0, 0, 0], ["Dy", "3b", 0, 0, 0.5], ["S", "6c", 0, 0, 0.2312]], "relaxed_in": "r²SCAN+rVV10", "starting_structure": "a measured one from the Crystallography Open Database"}, "ground_state": {"method": "r²SCAN+rVV10", "program": "our DFT code", "energy_above_hull_meV_per_atom": 0, "magnetic_order_without_4f_moments": "none"}, "run_times": {"this_property": ["Our DFT code, r²SCAN+rVV10 single point with Bader charges (4 atoms, 432 k-points): 9 s on 4 vCPUs (AMD EPYC)."]}}